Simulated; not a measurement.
{"formula": "Ba2MgF6", "space_group": "I4/mmm", "property": "relaxed structure and formation energy", "method": {"name": "r²SCAN", "program": "dft", "known_error": "On oxides and halides in our tests, it missed measured formation enthalpies by 0.07 eV per atom and volumes by 1% on average. Its competing phases and elements may have used any of our builds. Put on one zero, their energies agreed within 0.13 meV per atom in nine of ten, but about one magnetic run in fifty ended in another state."}, "notes": ["The hull is built from a list of measured and predicted phases of these elements, in the same method. Most of those were relaxed by a learned potential and then loosely by DFT, which in a few left the potential's cell as it was.", "A label such as F1 counts that element's sites, in the structure's order.", "The formation energy is relative to bcc Ba, hcp Mg and F₂ molecules.", "Our list of phases has no other structure of this formula, so none was compared.", "The gap of a halide in r²SCAN is typically 25 to 35% too narrow, by our tests."], "caution": "Some of these results are doubtful; see the notes after them.", "structure": {"cell": {"a": 4.034, "c": 16.385}, "sites": [["Ba", "4e", 0, 0, 0.3495], ["Mg", "2a", 0, 0, 0], ["F", "4c", 0, 0.5, 0], ["F", "4d", 0, 0.5, 0.25], ["F", "4e", 0, 0, 0.1174]], "relaxed_in": "r²SCAN", "before_relaxation": {"source": "a calculated one, made by putting other elements into a structure from the Materials Project or the Crystallography Open Database and relaxing it with the learned potential PET-OMat", "space_group": "I4/mmm", "cell": {"a": 4.114, "c": 16.589}, "sites": [["Ba", "4e", 0, 0, 0.3483], ["Mg", "2a", 0, 0, 0], ["F", "4c", 0, 0.5, 0], ["F", "4d", 0, 0.5, 0.25], ["F", "4e", 0, 0, 0.1174]]}}, "values": {"formation_energy_eV_per_atom": -4.068, "energy_above_hull_meV_per_atom": 7, "cohesive_energy_eV_per_atom": 5.3, "band_gap_eV": 7.63, "gap_is_direct": false, "least_direct_gap_eV": 7.66, "density_g_per_cm3": 5.14, "volume_Å3_per_atom": 14.81, "magnetic_order": "none", "dimensions_of_bonding": 3, "is_polar": false, "nearest_neighbours_Å": {"Mg–F": 1.92, "Ba–F": 2.59}, "neighbours": {"Ba": "12 F (4 at 2.59, 4 at 2.90 and 4 at 3.19 Å) [BaF₁₂ cuboctahedron; 1 more F at 3.80 Å]", "Mg": "6 F (2 at 1.92 and 4 at 2.02 Å) [MgF₆ octahedron]", "F1": "2 Mg at 2.02 Å (180° apart) and 4 Ba at 3.19 Å", "F2": "4 Ba at 2.59 Å", "F3": "1 Mg at 1.92 Å and 4 Ba at 2.90 Å"}, "shortest_distances_of_other_pairs_Å": {"Ba–Mg": 3.77}, "lowest_mixture_of_other_formulas": [{"formula": "Ba2Mg3F10", "space_group": "C2/m", "share_of_atoms": 0.556, "formation_energy_eV_per_atom": -3.988, "structure_is_from": "the Materials Project"}, {"formula": "BaF2", "space_group": "Fm-3m", "share_of_atoms": 0.444, "formation_energy_eV_per_atom": -4.183, "structure_is_from": "the Materials Project"}], "energy_above_that_mixture_meV_per_atom": 7}, "notes_on_the_results": {"notes": ["A learned potential took the relaxation's first steps, and DFT finished it. Its relaxation looked for no distortion of lower symmetry, except any that an order of spins or orbitals brings. A separate calculation of its harmonic phonons, in the same method, gave an imaginary mode. That may mean that the crystal would distort at 0 K. These values are for the structure as given.", "Through its 12 F, Ba shares faces with 5 Ba and 4 Mg, edges with 4 Ba, and corners with 8 Ba. Through its 6 F, Mg shares faces with 8 Ba, and corners with 4 Mg (Mg–F–Mg 180°).", "The relaxed crystal is itself among the listed phases, one from Alexandria.", "No moments survive from a start with parallel spins.", "The band gap is indirect, from Γ to the zone-boundary point k = (0, 0, 1). The least direct gap lies at the zone-boundary point k = (0, 0, 1). Here k is in the reciprocal axes of the conventional cell."]}, "run_times": {"relaxation_and_ground_state": ["The learned potential PET-MAD, first guess at the structure, which DFT may not use (9 atoms): 11 s on 4 vCPUs (AMD EPYC).", "r²SCAN single point, 2 runs (9 atoms): 10 s (64 k-points, spin-polarised) and 10 s (400 k-points) on 4 vCPUs (AMD EPYC).", "r²SCAN relaxation (9 atoms, 64 k-points, 6 steps): 10 s on 4 vCPUs (AMD EPYC).", "r²SCAN single point with band energies, 2 runs (9 atoms, 64 k-points): 6 s (bands at 10 k-points) and 11 s (bands at 54 k-points) on 4 vCPUs (AMD EPYC).", "Together these used 3.9 vCPU-minutes."]}}